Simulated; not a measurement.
{"formula": "Np2Ir3Zn", "space_group": "R-3m", "property": "optical response and colour of a metal", "method": {"name": "r²SCAN", "program": "dft", "known_error": "In our tests on 21 metals, its reflectance near 633 nm missed the measured one by 4 percentage points in the median, but by 19 to 28 in copper, TiN and AuAl₂, and in an earlier test by 38 in VN."}, "notes": ["The spectrum is that of independent particles, without local fields or spin–orbit coupling. The free electrons' damping isn't calculated, but taken as 0.1 eV. The transitions between bands are smeared by 0.1 eV, and their lifetimes, which would smooth peaks and dips, are left out.", "A reflectance is a flat surface's at normal incidence, and the colour is that of its mirror reflection in daylight. They and ε are means over polarisations. The film is free-standing and has that mean ε, and the sunlight is AM1.5G. The sphere is far smaller than the wavelength, and a value for a range is a mean over photon energy.", "These are the figures of the magnetic order that is given, and can change much with that order. The plasma energy and colour can be far off if the moments are false. Correlation, which makes the electrons of a narrow f band heavier, is left out, so the real plasma energies are probably lower. r²SCAN misplaces the f levels of Np, so the transitions from or to them are unreliable.", "The lowest plasmon is taken as the first energy at which ε₁ rises through zero with an ε₂ under 2, or under 5 if that zero is sharp. The strongest peak of energy loss can lie far higher. Over 8 eV ε₁ often grazes zero, so the plasmon can be many eV wide, and another zero could have counted. Its energy hasn't been tested against measurement.", "The remaining notes are on the crystal's structure and ground state.", "A partly filled 5f shell has several states in r²SCAN, and a calculation can end in one that is up to 0.1 eV per atom above the lowest, with another gap and another ranking of the magnetic orders. In our tests, r²SCAN's volumes for metals with moments on uranium, plutonium or americium ran from 6% too small to 15% too large.", "The ground state's moments on neptunium are the spins alone, without the orbital moments that spin–orbit coupling brings. The real moments on neptunium, and their order, may be quite different, and in many such metals they vanish.", "DFT can miss strong correlation in the 5f bands of neptunium, so the real states at the Fermi level may be quite different.", "r²SCAN can give a metal moments that are too large, or that the real one lacks, and can choose the wrong order."], "values": {"unscreened_plasma_energy_of_free_electrons_eV": 3.19, "least_unscreened_plasma_energy_over_polarisations_eV": 3.03, "polarisation_of_plasmon_and_onset": "along c", "lowest_plasmon_eV": 14.91, "interband_onset_eV": null, "reflectance_percent": {"450 nm": 54, "550 nm": 55, "633 nm": 59, "650 nm": 60}, "permittivity_at_633_nm": {"ε1": -1.3, "ε2": 26}, "interband_ε2": {"0.5 eV": 97, "0.75 eV": 57, "1 eV": 47, "1.25 eV": 40, "1.5 eV": 35, "2 eV": 25, "3 eV": 21, "5 eV": 9.3}, "plasmonic_quality_−ε1/ε2_at_633_nm": 0.05, "colour_CIELAB": {"L*": 80, "a*": 1, "b*": 1, "C*": 2}, "sunlight_absorbed_by_an_opaque_piece_percent": 39, "daylight_through_a_10_nm_film_percent": 18, "width_of_hyperbolic_range_eV": 0.0, "absorption_of_a_small_sphere_in_water_um2_per_um3": {"400 to 700 nm": 11, "700 to 1350 nm": 3.9}, "mean_interband_ε2_from_800_to_2500_nm": 51}, "structure": {"cell": {"a": 5.533, "c": 12.143}, "sites": [["Np", "6c", 0, 0, 0.3736], ["Ir", "9d", 0.5, 0, 0.5], ["Zn", "3a", 0, 0, 0]], "relaxed_in": "r²SCAN", "starting_structure": "a calculated one from the Alexandria database"}, "ground_state": {"method": "r²SCAN", "program": "dft", "energy_above_hull_meV_per_atom": 0, "magnetic_order": "ferromagnetic"}, "notes_on_the_results": {"notes": ["The free electrons' plasma energy is 3.19 eV (3.0 across c and 3.5 along c). The plasmon is given for light polarised along c, where the crystal conducts best. That polarisation's ε₁ first rises through zero at 0.82 eV, but with an ε₂ of 53 that is too damped to count as a plasmon. The lowest zero that is sharp, or has little loss, is the plasmon at 14.91 eV.", "For light polarised along c, the ε₂ of the transitions between bands is already over 1 at 0.3 eV, the lowest energy that is looked at, so no onset is given. A clear window, in which it stays under 1 just above the plasmon, is looked for only where the plasmon lies under 5 eV.", "The absorption of a small sphere of it in water has no strong, clear peak between 0.5 and 5 eV, but rises to 58 μm² per μm³ by 5 eV. The sphere's plasmon needs ε₁ near −3.5 and a small ε₂.", "From 2.34 eV to 3.04 eV, ε₁ is negative for one polarisation and positive for another, and that is the widest of several such stretches. But to count as hyperbolic it has to be larger in size than ε₂ in both, and no such range is 0.05 eV wide. Within that stretch it comes nearest at 2.52 eV, where ε is −1.7 + 21i across c and 3.5 + 24i along c."]}, "run_times": {"this_property": ["r²SCAN single point with independent-particle optics (6 atoms, 1,024 k-points, 72 empty bands, k·p interpolation between the k-points, spin-polarised): 21 min on 16 vCPUs (Intel Xeon)."]}}